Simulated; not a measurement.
{"formula": "Ti3NbAl2", "space_group": "P-3m1", "property": "Bader charges", "method": {"name": "r²SCAN, with Bader's analysis of the density", "program": "our DFT code", "known_error": "In our tests on over 100 crystals, our DFT code's and VASP's mean charges of an element differed by 0.01 e in the median, and by about 0.3 e at most, in perchlorates, where our DFT code's match a calculation with all the electrons."}, "notes": ["Sites are numbered by element in the order of the structure's list, and are given only where an element's atoms differ by 0.05 e or more.", "A Bader charge is not an oxidation state: in a salt it's usually smaller, and in an alloy it also counts how the atoms share the space.", "Our own script averages the atoms' charges, and gives any maximum of the density on a bond between two like atoms of a non-metal or metalloid to those atoms.", "Electrons between the atoms, as in an electride, count as an atom's unless the density has a maximum there."], "caution": "The crystal's structure or ground state is in some doubt; see the notes after the results.", "values": {"mean_charges_e": {"Ti": 0.87, "Nb": -0.47, "Al": -1.07}, "charges_of_unlike_sites_e": {"Ti1": 0.92, "Ti2": 0.85}, "mean_basin_volumes_Å3": {"Ti": 12.6, "Nb": 20.9, "Al": 20.3}}, "structure": {"cell": {"a": 4.58, "c": 5.472}, "sites": [["Ti", "1a", 0, 0, 0], ["Ti", "2d", "1/3", "2/3", 0.2724], ["Nb", "1b", 0, 0, 0.5], ["Al", "2d", "1/3", "2/3", 0.7667]], "relaxed_in": "r²SCAN", "starting_structure": "a calculated one from the Materials Project"}, "ground_state": {"method": "r²SCAN", "program": "our DFT code", "energy_above_hull_meV_per_atom": 1, "magnetic_order": "ferromagnetic", "kind_of_order_is_decided_in_this_method": false}, "notes_on_the_results": {"notes": ["The remaining notes are on the crystal's structure and ground state.", "The magnetic order is undecided, since the lowest states are too close to rank with confidence. DFT often gives a metal weak moments that the real one lacks, so this one's may not be real."]}, "run_times": {"this_property": ["Our DFT code, r²SCAN single point with Bader charges (6 atoms, 972 k-points, spin-polarised): 87 s on 4 vCPUs (AMD EPYC)."]}}